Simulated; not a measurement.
{"formula": "YNiGa5", "space_group": "P4/mmm", "property": "Bader charges", "method": {"name": "r²SCAN, with Bader's analysis of the density", "program": "our DFT code", "known_error": "In our tests on over 100 crystals, our DFT code's and VASP's mean charges of an element differed by 0.01 e in the median, and by about 0.3 e at most, in perchlorates, where our DFT code's match a calculation with all the electrons."}, "notes": ["Sites are numbered by element in the order of the structure's list, and are given only where an element's atoms differ by 0.05 e or more.", "A Bader charge is not an oxidation state: in a salt it's usually smaller, and in an alloy it also counts how the atoms share the space.", "Our own script averages the atoms' charges, and gives any maximum of the density on a bond between two like atoms of a non-metal or metalloid to those atoms.", "Electrons between the atoms, as in an electride, count as an atom's unless the density has a maximum there."], "structure": {"cell": {"a": 4.224, "c": 6.738}, "sites": [["Y", "1a", 0, 0, 0], ["Ni", "1b", 0, 0, 0.5], ["Ga", "1c", 0.5, 0.5, 0], ["Ga", "4i", 0, 0.5, 0.3088]], "relaxed_in": "r²SCAN", "starting_structure": "a calculated one from the Open Quantum Materials Database"}, "values": {"mean_charges_e": {"Y": 1.49, "Ni": -0.57, "Ga": -0.18}, "charges_of_unlike_sites_e": {"Ga1": -0.49, "Ga2": -0.11}, "mean_basin_volumes_Å3": {"Y": 14.7, "Ni": 14.2, "Ga": 18.3}}, "ground_state": {"method": "r²SCAN", "program": "our DFT code", "energy_above_hull_meV_per_atom": 23, "magnetic_order": "none"}, "run_times": {"this_property": ["Our DFT code, r²SCAN single point with Bader charges (7 atoms, 720 k-points): 22 s on 4 vCPUs (AMD EPYC)."]}}